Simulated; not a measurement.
{"formula": "CsGeCl3", "space_group": "R3m", "property": "second-order optical susceptibility", "method": {"name": "r²SCAN perturbation theory to third order, for the electrons at low frequency with the ions held, on the structure from r²SCAN+rVV10", "program": "The DFT code, with our own scripts for the figures over directions", "known_error": "In our tests on 17 crystals with gaps over 1.5 eV in r²SCAN, a main entry was typically 15% from the one measured with infrared light and at worst 3 times it, in NaNO₂, and small entries were far rougher."}, "notes": ["The response has local fields but no excitons, and keeps r²SCAN's own gap, which is about 2.9 eV on its k-mesh, though a mesh can miss the band edges.", "d is half of χ⁽²⁾, in Voigt's notation with x along a and z along c. Symmetry, and Kleinman's at low frequency, gives the entries that aren't listed, and all change sign in the inverted crystal.", "A powder's d is Kurtz and Perry's root mean square over orientations, which ignores phase matching. The largest d is a size, without its sign.", "The remaining notes are on the crystal's structure and ground state.", "The gap of a halide in r²SCAN+rVV10 is typically 25 to 35% too narrow, by our tests."], "values": {"powder_d_pm_per_V": 7.54, "largest_d_with_pump_and_harmonic_polarised_alike_pm_per_V": 12.6, "light_polarised_for_that_d": "along c", "d_pm_per_V": {"d33": 12.6, "d31": 3.98, "d22": 1.16}, "refractive_indices_for_light_polarised": {"across c": 1.996, "along c": 1.947}, "miller_ratio_pm_per_V": 0.303}, "structure": {"cell": {"a": 7.573, "c": 9.294}, "sites": [["Cs", "3a", 0, 0, 0], ["Ge", "3a", 0, 0, 0.4859], ["Cl", "9b", 0.1534, 0.8466, 0.3485]], "relaxed_in": "r²SCAN+rVV10", "starting_structure": "a calculated one from the Materials Project"}, "ground_state": {"method": "r²SCAN+rVV10", "program": "dft", "energy_above_hull_meV_per_atom": 0, "magnetic_order": "none"}, "notes_on_the_results": {"notes": ["Miller's ratio is the powder's d over the cube of the mean linear susceptibility. The run bounds its own numerical error at 0.05 pm/V in an entry of d."]}, "run_times": {"this_property": ["r²SCAN DFPT Raman tensors and χ⁽²⁾ with their ground state (5 atoms, 5×5×5 k-mesh, 9×9×9 k-mesh for the density and further k-points of its own for the field's response): 46 s on 16 vCPUs (AMD EPYC)."]}}